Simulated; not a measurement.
{"formula": "Ag2ZnSnS4", "space_group": "I-42m", "property": "surface energy and band edges", "of": {"face": "(1 0 1)", "terminations": ["Ag, with S at 0.60 Å beneath it as cut", "S, with Sn at 0.71 Å beneath it as cut"]}, "method": {"name": "r²SCAN on a slab, with HSE06 for the band edges that are marked so", "program": "dft", "known_error": "In our tests on ten faces, ionisation energies were on average 0.4 eV off in HSE06 and 0.8 in r²SCAN, and up to 1.1 and 1.7 too low (MgO), and seven faces' affinities 0.3 and 0.4 eV off on average, and up to 0.9 and 1.2; the surface energy is untested."}, "notes": ["The cut breaks 5.5 Ag–S (2.55 Å), 2.7 Sn–S (2.43 Å) and 2.7 Zn–S (2.35 Å) bonds per nm², for the two new faces together.", "The slab's two sides differ, so its energy and stress are their means, and any pair of numbers is in the order of the terminations.", "The slab is bare and stoichiometric. A learned potential (PET-OMat) chose its cut and starting positions, from which r²SCAN relaxed it, with its middle held. A reconstruction may have been missed.", "The values leave out spin–orbit coupling.", "The remaining notes are on the crystal's structure and ground state.", "A real form can lie above another if it is made at high pressure or temperature. DFT can also misrank two forms, as r²SCAN puts rutile above anatase, and hcp Co above bcc.", "r²SCAN puts Cu's and Ag's filled d levels too high, so such a compound's gap is typically 0.6 to 1.1 eV too narrow, and can close."], "caution": "The crystal's structure or ground state is in some doubt; see the notes after the results.", "values": {"mean_surface_energy_J_per_m2": 0.57, "ionisation_energy_eV": [6.04, 6.01], "electron_affinity_eV": [5.37, 5.34], "ionisation_energy_hse06_eV": [6.52, 6.48], "electron_affinity_hse06_eV": [5.17, 5.13], "mean_tensile_surface_stress_averaged_over_directions_N_per_m": 0.4, "outer_atoms_move_out_from_slab_middle_A": [{"Ag": -0.86}, {"S": -0.06}]}, "structure": {"cell": {"a": 5.48, "c": 12.211}, "sites": [["Ag", "4d", 0, 0.5, 0.25], ["Zn", "2a", 0, 0, 0], ["Sn", "2b", 0, 0, 0.5], ["S", "8i", 0.2443, 0.2443, 0.1145]], "relaxed_in": "r²SCAN", "starting_structure": "a calculated one from the Materials Project", "slab": {"atoms": 40, "thickness_A": 25.0, "surface_cell": {"a": 5.48, "b": 7.23, "gamma": 112.3}}}, "ground_state": {"method": "r²SCAN", "program": "dft", "energy_above_hull_meV_per_atom": 20, "magnetic_order": "none"}, "notes_on_the_results": {"notes": ["Another cut of this face gives 0.47 J/m², as the mean of its two sides.", "Another cut of this face gives 0.54 J/m².", "The remaining notes are on the crystal's structure and ground state.", "The crystal lies 20 meV per atom above another structure of this formula, one from Alexandria in space group I-4."]}, "run_times": {"this_property": ["The learned potential PET-OMat, first guess at the structure, which DFT may not use (8 atoms): 8 s on 4 vCPUs (Intel Xeon).", "The learned potential PET-OMat, screening and relaxations of candidate slabs, 3 runs (at most 128 atoms): from 31 s (1 face) to 3.1 min (13 faces) on 16 vCPUs (Intel Xeon), summing to 4.3 min.", "r²SCAN relaxation in a fixed cell, 10 runs (cell with vacuum): from 76 s (24 atoms, 20 k-points, 7 steps) to 1.8 h (80 atoms, 12 k-points, 28 steps) on 16 vCPUs (AMD EPYC), summing to 2.7 h.", "r²SCAN single point, 14 runs: from 26 s (48 atoms, 6 k-points, cell with vacuum) to 6.0 min (80 atoms, 12 k-points, cell with vacuum) on 16 vCPUs (AMD EPYC), summing to 26 min.", "r²SCAN single point, 9 runs: from 9 s (8 atoms, 6×6×6 k-mesh) to 1.8 min (24 atoms, 16 k-points, cell with vacuum) on 4 vCPUs, summing to 5.3 min.", "r²SCAN single point (80 atoms, 48 k-points, cell with vacuum): 5.7 min on 32 vCPUs (AMD EPYC).", "r²SCAN single point with band energies, 5 runs (cell with vacuum): from 2.5 min (32 atoms, 36 k-points, bands at 28 k-points) to 20 min (80 atoms, 12 k-points, bands at 17 k-points) on 16 vCPUs, summing to 42 min.", "r²SCAN single point with band energies, 2 runs (8 atoms, bands at 1 k-point): 5 s (75 k-points) and 7 s (147 k-points) on 4 vCPUs (AMD EPYC).", "HSE06 single point with band energies (8 atoms, 75 k-points, bands at 1 k-point): 45 s on 16 vCPUs (Intel Xeon).", "HSE06 single point, 5 runs (cell with vacuum): from 3.8 min (24 atoms, 9 k-points) to 4.0 h (48 atoms, 6 k-points) on 16 vCPUs, summing to 4.9 h.", "Together these used 144 vCPU-hours.", "These runs were for 5 cuts of its faces together."]}}